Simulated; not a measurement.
{"property": "XPS core-level shifts at a defect", "host": "wurtzite ZnO", "formula": "ZnO", "space_group": "P6_3mc", "defect": "Pb on a site of Zn", "symbol": "Pb_Zn(0)", "charge": 0, "series": ["Core-level shifts of the host's atoms around a guest on a site of Zn in wurtzite ZnO"], "method": "Every value is calculated by DFT, and not measured, in the plane-wave PAW program VASP 6.6.1. The cell has 140 sites, on a lattice from r²SCAN in our DFT code, with one mean-value k-point, a cutoff of 410 eV, a finer grid for the density than usual and the PAW files O, Pb_d and Zn. The start is the lowest state of this charge in an earlier search of many sites, shapes and spins, in r²SCAN and HSE06. Its relaxation is in the meta-GGA r²SCAN, as a closed shell. That state's bonds, charges and core levels are used to choose at most three atoms, within 5.5 Å of the defect. On that structure, r²SCAN, the screened hybrid HSE06 and the GGA PBEsol give each one's binding energy as the difference of two total energies (ΔSCF), without and with a whole core hole. Its electron leaves the cell, the valence electrons relax, and the atoms and the other core electrons are held. The hole has no spin, and there is no spin–orbit coupling. Such an energy holds a constant of the PAW file, so only its shift is given, from a reference in the same supercell. Our own code aligns each cell with the perfect one by its far atoms' core levels, and takes out the potential of a charged defect's images, as Kumagai and Oba's point charges (Phys. Rev. B 89, 195205) in the crystal's calculated static permittivity. Bader charges are from critic2, with the smooth valence density summed in the whole density's basins, so they can differ from all-electron ones. The warm-ups start from neutral atoms' density, which in a charged cell draws a harmless warning from VASP's mixer (BRMIX).", "definitions": "A positive shift is to a higher binding energy. It's that between two peaks of one sample, with one Fermi level, in the limit of few defects. A defect that moves the Fermi level also moves all the peaks together, which isn't counted. A charged defect's own potential is counted, with no screening by free carriers or by a nearby defect of the other sign. The initial-state part is from the Kohn–Sham core level in the ground state, and the screening part is the rest, which is negative where the electrons screen the hole better than at the reference. The final state is the one that an SCF with a closed shell reached, and there are no satellites, widths or intensities. Few atoms lie beside a dilute defect, so a shift doesn't show that its peak could be seen. A small v is a vacancy.", "lab_check": "This method missed its lab check, whose mark was a mean miss of 25%. On 36 shifts of a host's atom with one or two known bonds changed, r²SCAN's mean miss was 0.63 eV, or 56% of the measured shifts' mean size (59% in HSE06 and 52% in PBEsol). Of the 34 that were measured at 0.3 eV or more, it gave 33 the right sign and 1 almost no shift, but it gave the smaller shift of Si–H in silicon the wrong sign. All are lines of O, C, Si, Ge or As, so no metal's line was checked, and none was measured at a lone defect in a bulk crystal. They are of the same bond at a surface, at an interface or in a film, where its strain, screening and charge differ. Our shift was too large in 13 of the 14 where our defect was charged (mostly O–H), and too small in 15 of the 22 where it was neutral. On 6 shifts between two forms of a guest, mostly in heavily doped or implanted samples, r²SCAN's mean miss was 2.55 eV (89%), with every sign right. Most of that miss is from two shifts in SiO₂ between forms of opposite charge, which it made about 2.5 times too large.", "known_error": "In our tests in r²SCAN, a cell about twice as large moved 35 shifts at 16 charged defects by a mean 0.02 eV (1.5% of their mean size) and at most 0.08, and 12 shifts at 6 neutral ones by a mean 0.04 eV (6%) and at most 0.15, at a deep defect in silicon. A cutoff of 600 eV with harder PAW files for the light elements moved 20 shifts by a mean 0.01 eV (0.7%). Like atoms' core levels in the perfect cells differ by up to 0.04 eV, and mostly by under 0.01, so a shift of under 0.1 eV means little. Searching 47 defects again, with three times the random moves, found a state that was over 0.1 eV lower at 5 of their 154 stable charges (3%), all in oxides.", "notes": ["Pb's own line isn't given, as this defect is the reference for Pb's other forms in this crystal."], "lines": [{"line": "O 1s", "atom": "O5", "which": "the O whose bonds the defect changes most, or one of several such, which is on or near a site of its own, 2.4 Å from the nearest part of the defect", "neighbours_in_r²SCAN": "3 Zn at 1.96 Å and 1 Pb at 2.35 Å", "Bader_charge_in_r²SCAN_e": -1.27, "against": "the line of O in the perfect crystal", "shift_eV": {"r²SCAN": -0.54, "HSE06": -0.56, "PBEsol": -0.46}, "agreement_between_methods": "The three methods agree on the sign. They span 0.10 eV, or 19% of their mean size.", "parts_in_r²SCAN_eV": {"initial_state": -0.25, "screening": -0.29}, "alignment_and_images_included_in_r²SCAN_eV": 0.17, "reference_sites_in_r²SCAN": [{"neighbours": "4 Zn at 1.97 to 1.98 Å", "Bader_charge_e": -1.27}]}, {"line": "O 1s", "atom": "O6", "which": "of the O at and around the defect, the one with the largest positive initial-state shift, which is on or near a site of its own, 3.3 Å from the nearest part of the defect", "neighbours_in_r²SCAN": "4 Zn at 1.98 to 2.00 Å", "Bader_charge_in_r²SCAN_e": -1.28, "against": "the line of O in the perfect crystal", "shift_eV": {"r²SCAN": 0.1, "HSE06": 0.1, "PBEsol": 0.09}, "agreement_between_methods": "The three methods agree that it's within 0.1 eV of zero. They span 0.01 eV.", "parts_in_r²SCAN_eV": {"initial_state": 0.16, "screening": -0.06}, "alignment_and_images_included_in_r²SCAN_eV": 0.17, "reference_sites_in_r²SCAN": [{"neighbours": "4 Zn at 1.97 to 1.98 Å", "Bader_charge_e": -1.27}]}], "structure_in_r²SCAN": {"shape": "One Pb lies on a 4-fold site of Zn, with 4 O at 2.30 to 2.35 Å.", "largest_force_eV_per_Å": 0.04, "triplet_above_the_closed_shell_at_this_structure_and_k_point_eV": 1.73, "nearest_and_most_shifted_atoms": {"columns": "atom, x, y and z (Å from the defect's middle), Bader charge (e), and initial-state shift (eV; O 1s and Zn 2p) from its own site in the perfect crystal, or for one of the defect's own atoms from its reference", "rows": ["Pb1 0.000 0.000 0.000 +1.32 –", "O2 -1.859 1.094 -0.800 -1.26 -0.17", "O3 1.857 1.097 -0.803 -1.26 -0.15", "O4 -0.003 -2.158 -0.815 -1.26 -0.18", "O5 -0.003 0.012 2.352 -1.27 -0.25", "O6 -0.001 0.014 -3.261 -1.28 +0.16", "Zn7 -0.001 -1.923 2.651 +1.27 +0.12", "Zn8 1.669 0.981 2.654 +1.26 +0.11", "Zn9 -1.673 0.982 2.656 +1.26 +0.11", "Zn10 3.305 0.018 -0.053 +1.27 +0.09", "Zn11 -3.306 0.014 -0.052 +1.27 +0.09", "Zn12 1.651 -2.872 -0.063 +1.27 +0.09", "Zn13 -1.657 -2.874 -0.061 +1.27 +0.10", "Zn14 1.660 2.889 -0.048 +1.27 +0.09", "Zn15 -1.663 2.887 -0.048 +1.27 +0.09", "Zn16 -1.658 0.978 -2.747 +1.27 +0.06", "O17 -3.228 -1.854 -0.679 -1.27 +0.11"]}, "primitive_cell_Å": ["3.2354 0.0000 0.0000", "-1.6177 2.8020 0.0000", "0.0000 0.0000 5.2115"], "supercell_matrix": [[2, 4, -1], [1, -3, -1], [-4, -3, -1]], "nearest_image_Å": 12.4}, "run_times": ["r²SCAN relaxation in VASP, with core levels and a triplet's single point (140 atoms): 1,253 s on 16 vCPUs (AMD EPYC).", "r²SCAN relaxation of the perfect cell in VASP, with core levels (140 atoms): 606 s on 16 vCPUs (AMD EPYC).", "r²SCAN single point in VASP, and its Bader charges in critic2, 2 runs (140 atoms): 350 to 525 s each on 16 vCPUs (AMD EPYC).", "r²SCAN single points without a core hole and with each, in VASP, from a semilocal warm-up, 2 runs (140 atoms): 648 to 1,276 s each on 16 vCPUs (AMD EPYC).", "HSE06 single point without a core hole, in VASP, from a semilocal warm-up, 2 runs (140 atoms): 999 to 1,442 s each on 16 vCPUs (AMD EPYC, Intel Xeon).", "HSE06 single point with a core hole, in VASP, from a semilocal warm-up, 3 runs (140 atoms): 970 to 1,996 s each on 16 vCPUs (AMD EPYC, Intel Xeon).", "PBEsol single points without a core hole and with each, in VASP, from a semilocal warm-up, 2 runs (140 atoms): 512 to 701 s each on 16 vCPUs (AMD EPYC).", "PBEsol single point without a core hole, in VASP, from a semilocal warm-up (140 atoms): 241 s on 16 vCPUs (AMD EPYC)."]}